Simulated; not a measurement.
{"formula": "Ba11Os4O24", "space_group": "I4_1/a", "property": "electric field gradients and quadrupole couplings", "method": {"name": "r²SCAN", "program": "dft", "known_error": "These runs use the DFT code's usual PAW data, as the ground state did."}, "notes": ["The gradients are for atoms at rest. Vzz is the tensor's principal value of largest size. A coupling is the size of eQVzz/h, for the isotope's tabulated quadrupole moment Q (Stone, IAEA, INDC(NDS)-0833, 2021). A site's number counts its element's sites in the structure's order.", "Spin–orbit coupling is left out, which can move the gradients at and beside Os. In our tests it moved some heavy elements' by next to nothing, and Bi's in Bi₂Se₃ by over half.", "The gradients are those of the magnetic state, whose order, uneven filling of the orbitals or slight distortion can give a site a gradient or an asymmetry that the structure's symmetry forbids. Where it makes a site's atoms differ, the largest is given. An NQR line leaves out the hyperfine field of that order, which would split it.", "The gradient at Os depends on how its open d shell is filled, which spin–orbit coupling, left out here, can change. In our tests on four salts of Fe with nearly degenerate d orbitals, the splittings were mostly 1.6 to 3 times too large.", "The remaining notes are on the crystal's structure and ground state.", "The magnetic orders were compared without spin–orbit coupling, which is strong on Os, and can change which is lowest.", "r²SCAN can choose the wrong magnetic order, or give one to a crystal that really has none."], "caution": "Some of these results are doubtful; see the notes after them.", "values": {"sites": {"Ba1": {"Vzz_1e21_V_per_m2": 2.26, "asymmetry": 0.16, "isotope": "137Ba", "quadrupole_coupling_size_MHz": 12.9, "highest_NQR_line_MHz": 6.47}, "Ba2": {"Vzz_1e21_V_per_m2": -2.29, "asymmetry": 0.75, "isotope": "137Ba", "quadrupole_coupling_size_MHz": 13.1, "highest_NQR_line_MHz": 7.12}, "Ba3": {"Vzz_1e21_V_per_m2": 10.9, "asymmetry": 0.65, "isotope": "137Ba", "quadrupole_coupling_size_MHz": 62.2, "highest_NQR_line_MHz": 33.2}, "Ba4": {"Vzz_1e21_V_per_m2": -8.93, "asymmetry": 0.87, "isotope": "137Ba", "quadrupole_coupling_size_MHz": 51.0, "highest_NQR_line_MHz": 28.5}, "Os1": {"Vzz_1e21_V_per_m2": -10.2, "asymmetry": 0.08, "Vzz_axis": "towards a neighbouring O", "isotope": "189Os", "quadrupole_coupling_size_MHz": 213, "highest_NQR_line_MHz": 107}, "Os2": {"Vzz_1e21_V_per_m2": 21.7, "asymmetry": 0.22, "isotope": "189Os", "quadrupole_coupling_size_MHz": 452, "highest_NQR_line_MHz": 228}, "O1": {"Vzz_1e21_V_per_m2": -3.77, "asymmetry": 0.75, "isotope": "17O", "quadrupole_coupling_size_MHz": 2.33, "highest_NQR_line_MHz": 0.643}, "O2": {"Vzz_1e21_V_per_m2": 1.23, "asymmetry": 0.91, "isotope": "17O", "quadrupole_coupling_size_MHz": 0.764, "highest_NQR_line_MHz": 0.205}, "O3": {"Vzz_1e21_V_per_m2": -4.26, "asymmetry": 0.88, "isotope": "17O", "quadrupole_coupling_size_MHz": 2.64, "highest_NQR_line_MHz": 0.711}, "O4": {"Vzz_1e21_V_per_m2": -5.29, "asymmetry": 0.38, "isotope": "17O", "quadrupole_coupling_size_MHz": 3.27, "highest_NQR_line_MHz": 0.955}, "O5": {"Vzz_1e21_V_per_m2": 6.95, "asymmetry": 0.19, "isotope": "17O", "quadrupole_coupling_size_MHz": 4.3, "highest_NQR_line_MHz": 1.28}, "O6": {"Vzz_1e21_V_per_m2": -3.39, "asymmetry": 0.77, "isotope": "17O", "quadrupole_coupling_size_MHz": 2.1, "highest_NQR_line_MHz": 0.576}}}, "structure": {"origin_choice": 2, "cell": {"a": 12.273, "c": 16.675}, "sites": [["Ba", "4a", 0, 0.25, 0.125], ["Ba", "8e", 0, 0.25, 0.3599], ["Ba", "16f", 0.0264, 0.0398, 0.7208], ["Ba", "16f", 0.2081, 0.0123, 0.1356], ["Os", "8c", 0, 0, 0], ["Os", "8d", 0, 0, 0.5], ["O", "16f", 0.0117, 0.489, 0.1137], ["O", "16f", 0.0696, 0.4244, 0.5812], ["O", "16f", 0.0972, 0.1179, 0.4801], ["O", "16f", 0.0973, 0.4363, 0.4238], ["O", "16f", 0.1143, 0.3844, 0.9886], ["O", "16f", 0.111, 0.1087, 0.0024]], "relaxed_in": "r²SCAN", "starting_structure": "a calculated one from the Materials Project"}, "ground_state": {"method": "r²SCAN", "program": "dft", "energy_above_hull_meV_per_atom": 0, "magnetic_order": "antiferromagnetic", "kind_of_order_is_decided_in_this_method": false}, "notes_on_the_results": {"notes": ["By Löwdin's projections in the DFT code, Os1's d orbitals hold 5.61 electrons, and dxy + dx²−y² − (dxz + dyz)/2 − dz² is −0.40, with z along the axis of Vzz; Os2's d orbitals hold 5.46 electrons, and dxy + dx²−y² − (dxz + dyz)/2 − dz² is +0.40, with z along the axis of Vzz. These counts move charge from anions to cations, so they compare only between sites with like neighbours, and to about 0.03 electron. A positive imbalance makes Vzz more positive, but uneven p orbitals, which aren't counted, often outweigh it.", "We haven't compared a gradient at Os1 and Os2 with measurement, so the known error doesn't cover it.", "Where the asymmetry is near 1, Vzz's sign and axis say little.", "The remaining notes are on the crystal's structure and ground state.", "The magnetic order is undecided, since the lowest states are too close to rank with confidence.", "The gap depends on the order: in r²SCAN and on the same k-points, another state, with a net moment of 1.0 μB per formula unit, has a gap that is 0.05 eV narrower.", "The ground state's band edges weren't searched for again with spin–orbit coupling, so its gap with that may be too wide.", "Without a U, the gap in r²SCAN of a compound with moments on an open d shell can be several times too narrow."]}, "run_times": {"this_property": ["r²SCAN single point with electric field gradients (78 atoms, 3×3×3 k-mesh, spin-polarised): 6.0 min on 16 vCPUs (Intel Xeon).", "r²SCAN single point (78 atoms, 3×3×3 k-mesh, spin-polarised): 8.4 min on 16 vCPUs (Intel Xeon).", "Together these used 3.8 vCPU-hours."]}}